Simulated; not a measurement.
{"formula": "Sr2Sb2O2Se3", "space_group": "C2/m", "property": "band gap", "method": {"name": "HSE06, without phonons or spin–orbit coupling, but for the values that name the coupling", "program": "dft", "known_error": "In our tests on 150 semiconductors to which it gave 1 to 4 eV, HSE06 missed the measured gap by 0.3 eV on average, and was up to about 1 eV too narrow in ionic ones."}, "notes": ["The change that spin–orbit coupling makes to the gap is from HSE06 made self-consistent with it.", "In our tests on 16 gaps under 4 eV, HSE06 with the coupling was 0.2 eV narrower than measured on average, and it can be 1 eV narrower in an ionic crystal.", "Coordinates of k are in the reciprocal axes of the conventional cell.", "The remaining notes are on the crystal's structure and ground state.", "A measured crystal that otherwise matches it is reported with a distortion to a lower symmetry, which the calculated one lacks."], "values": {"band_gap_eV": 1.16, "gap_type": "indirect", "valence_top_at": "zone-boundary point k = (1, 0, 0)", "conduction_bottom_at": "Γ", "least_direct_gap_eV": 1.24, "least_direct_gap_at": "zone-boundary point k = (1, 0, 0)", "band_gap_with_spin_orbit_eV": 1.09, "least_direct_gap_with_spin_orbit_eV": 1.17}, "structure": {"cell": {"a": 13.394, "b": 4.036, "c": 9.561, "beta": 123.43}, "sites": [["Sr", "4i", 0.1021, 0, 0.3938], ["Sb", "4i", 0.3082, 0, 0.8553], ["O", "4i", 0.3137, 0, 0.6547], ["Se", "2a", 0, 0, 0], ["Se", "4i", 0.3686, 0, 0.2966]], "relaxed_in": "r²SCAN", "starting_structure": "a calculated one from the Alexandria database"}, "measured": ["The measured optical gap is 1.72 eV, at an unstated temperature, by diffuse reflectance, on a powder, for the crystal whose published structure has space group P2_1/c (Al Bacha et al., Chemistry of Materials, 2023).", "A measured optical gap includes the effect of vibrations, which usually narrow it, by as much as 1 eV in the widest gaps. The exciton's binding lowers it too, and only some calculations include that. It can lie above a calculated one where the gap is indirect or forbidden, or where it is read from a Tauc plot, which depends on the kind of transition that is assumed."], "ground_state": {"method": "r²SCAN", "program": "dft", "energy_above_hull_meV_per_atom": 0, "band_gap_eV": 0.94, "band_gap_with_spin_orbit_eV": 0.88, "magnetic_order": "none"}, "run_times": {"this_property": ["HSE06 single point with band energies (9 atoms, 81 k-points, bands at 10 k-points): 31 s on 16 vCPUs (AMD EPYC).", "HSE06 single point (9 atoms, 24 k-points): 11 s on 16 vCPUs (AMD EPYC).", "HSE06+SOC single point (9 atoms, 24 k-points): 54 s on 16 vCPUs (AMD EPYC).", "Together these used 26 vCPU-minutes."]}}